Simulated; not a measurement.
{"formula": "CaMnRuO6", "space_group": "P312", "property": "lattice thermal conductivity", "of": {"temperature_K": 300}, "method": {"name": "the phonons' Boltzmann equation with three-phonon, four-phonon and isotope scattering but none by electrons or spins, and wave-like tunnelling between branches, on forces from r²SCAN+U", "program": "The DFT code, phono3py 4.13 and FourPhonon 1.3, with our own scripts for the force constants", "known_error": "In our test on six metals, against the lattice's part in published calculations that have the electrons' scattering, three came within 15% and three were about 2 to 4 times too high, and four carbides and nitrides that we checked for their high values were 4 to 9 times too high."}, "notes": ["The crystal is taken as perfectly ordered, and any mixing of its elements on one kind of site, as in a solid solution, would usually lower the conductivity, and greatly if their masses differ widely.", "The conductivity is a mean over directions, for the perfect lattice as it is at 0 K, whether or not that survives to this temperature.", "The force constants were fitted to the forces in 158 randomly displaced supercells, without the long-range forces of Born charges, which need a gap.", "The forces are those of the ferrimagnetic state that was calculated, at 0 K. Heat that the spins carry is left out, and so is their scattering of phonons. That scattering would lower the lattice's part, above all where the spins are disordered.", "The strongest bonds set the cubic forces' share, which says little of a loosely held atom.", "The carriers' medians are weighted by the heat that each mode carries, and that of the free path needn't be the product of the other two. These medians follow whichever modes still carry the heat, so more scattering can raise them.", "The carriers' speed along a direction is only its part that way, and the figures that name no direction are of the mean.", "Branches are counted from the lowest at each wavevector.", "The phonons' mesh has 1,331 wavevectors, and a listed mode's share of the heat is that of all its equivalent wavevectors together. The modes nearest Γ also stand for the longer waves that the mesh misses, so their shares, and those of the lowest frequencies, depend on the mesh.", "Tunnelling between branches is in the conductivity, and is left out of the shares of the heat and of the medians.", "The heat capacity and the diffusivity too are the vibrations' alone.", "The supercells' electrons are smeared by 0.2 eV, which weakens any anomaly that comes from the Fermi surface.", "Wavevectors q are in the reciprocal axes of the conventional cell.", "The remaining notes are on the crystal's structure and ground state.", "r²SCAN+U can choose the wrong magnetic order, or give one to a crystal that really has none."], "caution": "Some of these results are doubtful; see the notes after them.", "structure": {"cell": {"a": 5.021, "c": 4.993}, "sites": [["Ca", "1a", 0, 0, 0], ["Mn", "1d", "1/3", "2/3", 0.5], ["Ru", "1f", "2/3", "1/3", 0.5], ["O", "6l", 0.0036, 0.3747, 0.7088]], "relaxed_in": "r²SCAN+U (U = 1.7 eV on Mn)", "starting_structure": "a calculated one from the Alexandria database"}, "values": {"conductivity_W_per_m_K": 5.3, "conductivity_by_axis_W_per_m_K": {"a": 6.3, "b": 6.3, "c": 3.1}, "isotopically_pure_conductivity_W_per_m_K": 5.3, "conductivity_in_100_nm_grains_W_per_m_K": 3.9, "conductivity_by_axis_within_one_100_nm_grain_W_per_m_K": {"a": 4.7, "b": 4.7, "c": 2.3}, "frequency_below_which_heat_is_carried_in_100_nm_grains_cm-1": {"50%": 87, "90%": 209}, "percent_of_heat_by_the_lowest_three_branches_in_100_nm_grains": 81, "lattice_thermal_diffusivity_mm2_per_s": 2.0, "isochoric_heat_capacity_MJ_per_m3_K": 2.59, "heat_carriers": {"median_free_path_nm": 21, "median_speed_km_per_s": 3.2, "median_lifetime_ps": 5.9, "percent_of_heat_capacity_that_carries_half_the_heat": 1.1}, "heat_carriers_along_the_best_direction": {"median_speed_km_per_s": 2.6, "median_lifetime_ps": 5.6, "percent_of_heat_capacity_that_carries_half_the_heat": 0.65}, "heat_carriers_along_the_worst_direction": {"median_speed_km_per_s": 2.1, "median_lifetime_ps": 7.9, "percent_of_heat_capacity_that_carries_half_the_heat": 0.47}, "frequency_below_which_heat_is_carried_cm-1": {"50%": 74, "90%": 178}, "percent_of_heat_by_frequency_cm-1": {"0 to 50": 20, "50 to 100": 48, "100 to 150": 18, "150 to 200": 5, "200 to 250": 2, "250 to 300": 2, "over 300": 4}, "percent_of_heat_by_branch": {"1": 23, "2": 24, "3": 39, "4": 2, "5": 2, "6": 2, "7 to 27": 8}, "modes_that_carry_the_most_heat": [{"branch": 3, "at": "q = (1/11, 0, 0)", "equivalent_wavevectors": 6, "frequency_cm-1": 52, "speed_km_per_s": 7.3, "lifetime_ps": 29, "percent_of_heat": 9.9}, {"branch": 3, "at": "q = (1/11, 0, 1/11)", "equivalent_wavevectors": 12, "frequency_cm-1": 59, "speed_km_per_s": 6.7, "lifetime_ps": 10, "percent_of_heat": 4.8}, {"branch": 2, "at": "q = (1/11, 0, 1/11)", "equivalent_wavevectors": 12, "frequency_cm-1": 31, "speed_km_per_s": 3.8, "lifetime_ps": 24, "percent_of_heat": 3.7}, {"branch": 1, "at": "q = (1/11, 0, 1/11)", "equivalent_wavevectors": 12, "frequency_cm-1": 30, "speed_km_per_s": 3.2, "lifetime_ps": 32, "percent_of_heat": 3.5}, {"branch": 2, "at": "q = (1/11, 0, 0)", "equivalent_wavevectors": 6, "frequency_cm-1": 28, "speed_km_per_s": 4.0, "lifetime_ps": 24, "percent_of_heat": 2.5}, {"branch": 3, "at": "q = (0, 0, 1/11)", "equivalent_wavevectors": 2, "frequency_cm-1": 31, "speed_km_per_s": 4.9, "lifetime_ps": 46, "percent_of_heat": 2.2}, {"branch": 3, "at": "q = (2/11, 0, 1/11)", "equivalent_wavevectors": 12, "frequency_cm-1": 103, "speed_km_per_s": 6.3, "lifetime_ps": 5.6, "percent_of_heat": 1.8}, {"branch": 3, "at": "q = (1/11, 1/11, 0)", "equivalent_wavevectors": 6, "frequency_cm-1": 87, "speed_km_per_s": 6.8, "lifetime_ps": 7.9, "percent_of_heat": 1.7}], "heat_capacity_weighted_anharmonic_linewidth_percent_of_frequency": 2.2, "cubic_forces_at_classical_thermal_displacements_percent_of_harmonic": 16, "four_phonon_percent_of_heat_carrying_phonons_scattering": 4, "tunnelling_percent_of_conductivity": 5}, "ground_state": {"method": "r²SCAN+U", "program": "dft", "energy_above_hull_meV_per_atom": 35, "magnetic_order": "ferrimagnetic", "kind_of_order_is_decided_in_this_method": false}, "notes_on_the_results": {"notes": ["In r²SCAN+U the crystal has no gap, or one of under 0.1 eV. Heat that electrons carry, which is most of a good metal's, is left out, and so is their scattering of phonons. In our test, InAs, InSb and black phosphorus, whose calculated gaps are under 0.1 eV, came within 13% of their measured conductivities. Cu, TiC and θ-TaN came within 15% of the lattice's part in published calculations that have that scattering, but W was 4 times as high. Al was about 2 to 3.5 times as high as published even without it. TiN, HfN, TaC and NbC, which were checked for their high values, were 4 to 9 times as high as published lattice parts.", "The conductivity would be 4% higher without four-phonon scattering, and unchanged in the relaxation-time approximation.", "Our own correction for the longest sound waves, which phono3py's mesh samples poorly, gives 12% of the conductivity.", "The grains' walls are taken to scatter every phonon. The conductivity in grains includes 0.29 W/(m K) of tunnelling, which was calculated again with the walls' scattering added to the modes' widths. The values by axis within one grain include tunnelling.", "Tunnelling isn't calculated again for the mean values without four-phonon scattering and with one isotope of each element, but is held at 0.28 W/(m K).", "By the fitted force constants, the lowest optical mode at Γ is 165 cm⁻¹, with 40% of its kinetic energy on O, 24% on Ca, 21% on Mn and 15% on Ru; and the lowest mode of the waves that double the cell, at L, is 58 cm⁻¹, moving the atoms mostly perpendicular to c, with 39% of its kinetic energy on Ru, 25% on O, 20% on Ca and 17% on Mn. A mode can be low because its atoms are heavy, so these shares needn't show which atom is held most loosely.", "A separate calculation of its harmonic spectrum, by frozen waves, found no imaginary mode at its own wavevectors.", "The remaining notes are on the crystal's structure and ground state.", "The magnetic order is undecided, since the lowest states are too close to rank with confidence.", "The Ru ions lie on a symmetry axis and, by a rough count from the net moment, may have their d level partly filled. Uniform strains that split it led to no clearly lower state, but no run started from a Jahn–Teller distortion that alternates from ion to ion. So r²SCAN+U could have missed a gap that needs such a distortion, or an order of the orbitals or charges.", "The crystal comes out as a metal with its U, which suits insulators: a U favours moments, and an order of charges or orbitals that would open a gap can be missed.", "The ground state leaves out spin–orbit coupling, which is strong on Ru, and can change or remove the moments, and with them the order and any gap."]}, "run_times": {"this_property": ["Drawing of randomly displaced supercells: 1 s on 4 vCPUs (Intel Xeon).", "r²SCAN+U single point, 162 runs (spin-polarised): from 14 s (27 atoms, 50 k-points) to 2.1 min (45 atoms, 40 k-points) on 16 vCPUs, summing to 2.2 h.", "phono3py and FourPhonon, phonon Boltzmann transport with three-phonon scattering and randomly sampled four-phonon processes, after a fit of force constants to given forces (9 atoms, 1,331 three-phonon q-points): 5.0 min on 16 vCPUs (AMD EPYC).", "Together these used 36 vCPU-hours."]}}